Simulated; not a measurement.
{"formula": "C13H13N5O6", "space_group": "P-1", "property": "orbital make-up of the electronic states", "method": {"name": "r²SCAN+rVV10, with Löwdin's projections of the states", "program": "our DFT code", "known_error": "In our tests on 61 crystals, our DFT code and VASP agreed within 0.05 eV on a centre and 1 point on a share nine times in ten, but another choice of orbitals often changes a share by 10 to 60% of itself, and typically moves a centre by 0.1 eV, or by 0.3 for an early metal's d and 0.7 for a metal's p."}, "notes": ["Our DFT code projects the states on free atoms' orbitals, made orthogonal by Löwdin's method, and our own script averages over energy, so counts and shares are approximate.", "A shell's centre is the mean energy of the middle 80% of its filled states, over all its element's atoms, and its marks are the means around their 10% and 90% points. Its count includes its share of the bonds, so a formally empty shell has one too.", "Energies are from the valence-band top, and states are counted down to −12 eV. A shell may have gaps between its marks, so its centre is a mean and needn't be a level. Weight in a distant band can pull a mark far out, and the centre too.", "The shares of the highest filled and the lowest empty state are means over any states that are degenerate with them. Those within 0.3 eV can differ, since a flatter band nearby can outweigh that state.", "The rest of the states lies in shells that aren't named, such as most elements' outer s, or in no orbital, as between the atoms.", "The remaining notes are on the crystal's structure and ground state.", "In a crystal of molecules, the gap in r²SCAN+rVV10 was typically 35 to 45% narrower than by G₀W₀ in our tests."], "caution": "Some of these results are doubtful; see the notes after them.", "structure": {"cell": {"a": 8.046, "b": 8.952, "c": 10.611, "alpha": 103.08, "beta": 103.76, "gamma": 101.44}, "sites": [["C", "2i", 0.0668, 0.313, 0.0098], ["C", "2i", 0.0735, 0.1529, 0.7944], ["C", "2i", 0.0713, 0.9627, 0.206], ["C", "2i", 0.0802, 0.8048, 0.9933], ["C", "2i", 0.0996, 0.5016, 0.2309], ["C", "2i", 0.1411, 0.2895, 0.9014], ["C", "2i", 0.1478, 0.9413, 0.1007], ["C", "2i", 0.1749, 0.7179, 0.4374], ["C", "2i", 0.2694, 0.6724, 0.5578], ["C", "2i", 0.2999, 0.5228, 0.545], ["C", "2i", 0.3244, 0.7792, 0.6856], ["C", "2i", 0.3834, 0.4834, 0.6584], ["C", "2i", 0.4363, 0.5948, 0.7832], ["H", "2i", 0.0321, 0.6824, 0.4235], ["H", "2i", 0.1293, 0.1348, 0.7106], ["H", "2i", 0.1373, 0.7874, 0.9107], ["H", "2i", 0.2139, 0.847, 0.4572], ["H", "2i", 0.2519, 0.3817, 0.9025], ["H", "2i", 0.2468, 0.5296, 0.1002], ["H", "2i", 0.2591, 0.0331, 0.1029], ["H", "2i", 0.2587, 0.4355, 0.4467], ["H", "2i", 0.3102, 0.7042, 0.288], ["H", "2i", 0.3088, 0.8986, 0.7056], ["H", "2i", 0.4064, 0.3668, 0.6504], ["H", "2i", 0.4464, 0.818, 0.8882], ["H", "2i", 0.5002, 0.5751, 0.8772], ["O", "2i", 0.0239, 0.5744, 0.7411], ["O", "2i", 0.0763, 0.1236, 0.4103], ["O", "2i", 0.2707, 0.2072, 0.3134], ["O", "2i", 0.4299, 0.6606, 0.0741], ["O", "2i", 0.4611, 0.0963, 0.9221], ["O", "2i", 0.497, 0.1486, 0.7387], ["N", "2i", 0.1443, 0.4522, 0.1126], ["N", "2i", 0.1434, 0.1065, 0.3165], ["N", "2i", 0.2081, 0.644, 0.3135], ["N", "2i", 0.4055, 0.738, 0.7929], ["N", "2i", 0.4908, 0.8059, 0.1384]], "relaxed_in": "r²SCAN+rVV10", "starting_structure": "a measured one from the Crystallography Open Database"}, "values": {"filled_shells": {"C 2p": {"electrons_per_atom": 2.7, "centre_eV": -5.23, "lower_mark_eV": -9.7, "upper_mark_eV": -1.5}, "H 1s": {"electrons_per_atom": 0.6, "centre_eV": -6.45, "lower_mark_eV": -10.4, "upper_mark_eV": -3.5}, "O 2p": {"electrons_per_atom": 4.5, "centre_eV": -3.42, "lower_mark_eV": -8.4, "upper_mark_eV": -0.9}, "N 2p": {"electrons_per_atom": 2.9, "centre_eV": -6.59, "lower_mark_eV": -10.0, "upper_mark_eV": -1.1}}, "shares_within_0.3_eV_of_the_valence_band_top_percent": {"C 2p": 47, "N 2p": 42, "O 2p": 8, "H 1s": 1, "the rest": 1}, "shares_within_0.3_eV_of_the_conduction_band_bottom_percent": {"O 2p": 40, "N 2p": 29, "C 2p": 28, "the rest": 3}, "shares_of_the_highest_filled_state_percent": {"C 2p": 53, "N 2p": 36, "O 2p": 9, "the rest": 1}, "shares_of_the_lowest_empty_state_percent": {"O 2p": 40, "C 2p": 29, "N 2p": 27, "the rest": 3}}, "ground_state": {"method": "r²SCAN+rVV10", "program": "our DFT code", "energy_above_hull_meV_per_atom": 370, "magnetic_order": "none"}, "notes_on_the_results": {"notes": ["What a shell has below the lowest energy that is counted, as in the 2s bands of N, O and F, is left out, so its count can be short. That limit may run through a band here, so the marks and centres of H 1s may depend on it."]}, "run_times": {"this_property": ["Our DFT code, r²SCAN+rVV10 single point with density of states (74 atoms, 36 k-points, 336-point k-mesh for the density of states): 2.1 min on 16 vCPUs (AMD EPYC)."]}}